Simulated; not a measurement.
{"material": "amorphous SiO₂/largely crystalline HfO₂ with an oxide layer of 75% Ta and 25% Ga", "family": "dipole layers between amorphous silica and largely crystalline hafnia", "design": {"dopant": "Ga", "codopant": "Ta", "share": 75}, "added_cations_1e14_per_cm2": {"Ga": 1.81, "Ta": 5.44}, "method": "Learned potentials made this structure. NEP89 quenched the two films, and PET-MAD relaxed them, and then, with every mass set to 25 u, melted the middle of the stack at 5000 K, held it at 3200 K for 4.5 ps, cooled it to 1400 K in 9 ps and then to 100 K, and relaxed it. r²SCAN at 500 eV (PAW, Γ point, dipole correction) then relaxed it for up to 12 steps, towards 0.12 eV/Å. Atoms tagged 0 stayed where the potentials put them, and those tagged 2 moved as one body. The undoped stacks' and crystalline oxides' values were calculated beforehand in the DFT code, with the same PAW files. A threshold shift is the vacuum step of a blank, which is the same stack with a layer of HfO₂, less this stack's.", "check_against_measurements": "This method missed its check: for six elements, differences between mean shifts were 0.32 V off, where 0.25 was allowed and predicting no change gives 0.44. That supports a large change's direction, and not its size. The other quantities are unchecked. No measured shift was compared for Ga.", "limits": "There is no silicon channel, gate metal or fixed charge, and the layer was put at the interface by hand. The potentials have no explicit long-range electrostatics. PET-MAD's energies favour large dipoles more than r²SCAN's do, so it probably exaggerates differences between layers. The slab's free faces can set its gap. The melt's height is fixed by an assumed volume for each oxide, which the added thickness mostly repeats.", "note": "This is one small glass. Its step scatters from glass to glass by 0.6 to 1.2 V, depending on the layer, so only the mean of many is a prediction. A state's shares are as the DFT code divides it among the atoms, and another division would give other shares.", "zero_of_the_shifts": "The blank only adds HfO₂ to HfO₂, which should shift nothing, yet its vacuum step lies 0.26 ± 0.05 V from that of the stack with no layer, for an unknown cause. So the zero of these shifts is unsure by about that much, and those from the blank were mostly more negative than the measured ones. This layer's mean shift is negative from the blank and positive from the stack with no layer, so the calculation doesn't show which way it moves a threshold.", "threshold_shift_of_all_cells_V": {"mean": -0.124, "standard_error": 0.075, "cells": 127, "mean_from_the_stack_with_no_layer": 0.145}, "r2SCAN": {"vacuum_step_hafnia_less_silica_eV": -2.852, "slab_gap_eV": 3.592, "highest_filled_state_shares": {"O": 0.96, "Si": 0.04, "Hf": 0.0, "Ga": 0.0, "Ta": 0.0}, "lowest_empty_state_shares": {"O": 0.38, "Si": 0.0, "Hf": 0.38, "Ga": 0.0, "Ta": 0.24}, "threshold_shift_V": 1.157, "largest_force_left_eV_per_angstrom": 0.118, "dopants": {"Ga": {"effective_coordination_number": 3.88, "oxygen_bond_angstrom": 1.834, "share_of_its_oxygens_on_Si": 0.71, "share_of_its_oxygens_on_Hf": 0.0}, "Ta": {"effective_coordination_number": 4.88, "oxygen_bond_angstrom": 1.931, "share_of_its_oxygens_on_Si": 0.3, "share_of_its_oxygens_on_Hf": 0.44}}, "Si_O_Si_bridges": 42, "oxygens_on_one_Si": 12, "O_O_bonds": 0}, "structure_from_the_learned_potentials": {"cell_angstrom": [10.5, 10.5, 29.0], "elements": "O O O O O Si Si O O O O O O O Si O O Si O O O Si Si Si Si O O Si O O O Si O Si O O O O O O O Si O O O Si O Si O O Si Si O O Si O Si O O Si Si O O O Si O Si O O Si O Si O O O O Hf Hf O Hf Hf O O O O O O O O Hf O O Hf Hf O Hf O Hf Hf O O O Hf O Hf Hf O Hf O Hf O O O O Hf O Hf Hf O Hf O Hf O Hf O O O O O O O O O O O O O O O Hf Hf Hf O O O Ga Ta O O Ta O O O O O O O O Ta O Ta Ta O Ga O Ta O O O O", "tags": "00010000110000011110000101110100111110010010011010111110110100111001111021121221221111122221212221111121122211212212122211121112221211222121211211111111111111111111111111", "positions_angstrom": [[8.595, 2.858, 5.054], [7.49, 2.323, 7.364], [4.572, 2.184, 7.648], [4.603, 4.285, 12.002], [8.938, 7.068, 8.305], [7.246, 3.088, 5.955], [4.482, 1.883, 6.059], [7.182, 4.684, 6.238], [7.757, 3.468, 11.762], [3.378, 0.926, 9.482], [0.291, 10.341, 7.718], [3.583, 8.041, 5.602], [9.866, 8.601, 6.012], [5.073, 6.066, 6.166], [10.054, 2.414, 5.656], [10.176, 4.516, 11.31], [2.03, 5.486, 11.882], [4.877, 1.481, 9.044], [0.735, 1.297, 13.742], [5.875, 2.416, 5.375], [7.478, 7.368, 6.204], [3.532, 6.531, 6.206], [8.811, 2.454, 8.286], [5.472, 6.791, 13.946], [6.568, 6.095, 6.741], [8.786, 3.699, 9.254], [3.897, 9.066, 10.465], [2.177, 1.537, 12.992], [2.935, 6.519, 7.727], [3.163, 4.483, 9.828], [10.207, 0.818, 5.318], [3.209, 9.513, 6.19], [3.257, 1.127, 14.176], [0.131, 8.67, 11.42], [8.132, 7.372, 12.924], [2.406, 2.949, 12.23], [8.984, 1.134, 9.201], [2.65, 5.409, 5.392], [6.499, 6.269, 8.362], [5.724, 2.291, 10.088], [4.184, 0.282, 5.814], [2.167, 3.931, 5.933], [1.053, 5.886, 9.442], [8.343, 9.506, 7.831], [10.048, 2.59, 7.266], [7.68, 6.798, 9.372], [2.317, 0.426, 11.829], [9.527, 10.202, 8.728], [7.96, 5.696, 10.482], [0.786, 3.398, 5.23], [3.074, 4.276, 11.48], [2.984, 9.454, 11.755], [10.038, 9.412, 10.087], [5.419, 10.432, 8.732], [0.66, 5.78, 11.032], [2.064, 4.099, 7.568], [3.902, 9.91, 9.093], [7.452, 0.972, 18.24], [1.741, 9.798, 5.594], [8.676, 4.286, 10.754], [8.673, 8.107, 7.036], [3.147, 9.31, 7.792], [10.268, 7.088, 11.388], [5.641, 7.308, 12.418], [6.989, 8.145, 11.971], [3.262, 2.797, 5.529], [2.335, 5.307, 8.638], [7.244, 8.033, 10.354], [6.954, 9.71, 12.338], [3.988, 10.194, 14.505], [10.211, 9.43, 12.812], [0.245, 10.005, 6.128], [3.862, 2.799, 23.879], [4.934, 2.838, 20.294], [9.268, 8.651, 15.196], [1.421, 2.798, 23.94], [8.881, 1.062, 19.798], [2.57, 4.547, 23.514], [9.07, 8.047, 21.925], [0.791, 9.716, 18.131], [10.482, 6.297, 22.415], [9.111, 9.802, 23.876], [4.903, 6.255, 19.951], [1.993, 4.694, 18.466], [2.249, 6.019, 16.327], [4.927, 9.685, 20.294], [8.475, 0.681, 14.47], [9.11, 2.802, 23.878], [6.669, 2.8, 23.933], [2.569, 1.047, 23.513], [6.35, 1.05, 22.115], [2.361, 2.608, 19.702], [7.816, 4.549, 23.507], [3.5, 4.511, 19.869], [1.421, 9.796, 23.938], [10.484, 2.799, 22.41], [9.073, 1.056, 21.922], [0.692, 2.987, 18.24], [3.563, 1.077, 19.879], [7.364, 8.258, 18.268], [4.43, 3.942, 18.145], [2.125, 2.866, 16.769], [2.569, 8.046, 23.516], [4.866, 0.963, 18.384], [0.913, 6.409, 18.704], [5.232, 6.3, 22.405], [6.346, 4.55, 22.116], [7.817, 8.048, 23.508], [7.654, 6.307, 19.844], [6.152, 2.643, 18.439], [3.822, 1.05, 21.928], [3.356, 9.295, 15.744], [6.67, 6.3, 23.931], [3.863, 9.802, 23.885], [8.79, 8.116, 19.828], [3.821, 8.053, 21.928], [3.599, 8.058, 19.718], [7.819, 1.05, 23.505], [1.098, 1.048, 22.124], [10.485, 9.797, 22.409], [10.185, 6.373, 20.317], [8.672, 4.531, 19.842], [10.49, 1.053, 18.476], [5.232, 2.799, 22.406], [2.382, 6.455, 20.121], [7.338, 4.387, 18.057], [10.154, 8.033, 18.255], [1.096, 4.55, 22.128], [1.423, 6.297, 23.946], [3.865, 6.3, 23.882], [7.648, 9.861, 20.174], [6.67, 9.8, 23.933], [4.818, 8.261, 18.025], [2.242, 7.933, 17.975], [9.067, 4.555, 21.923], [3.819, 4.553, 21.926], [9.111, 6.299, 23.887], [10.155, 2.958, 20.168], [1.098, 8.044, 22.127], [6.235, 9.886, 18.695], [5.231, 9.8, 22.41], [6.41, 6.474, 18.15], [4.001, 3.942, 15.012], [6.348, 8.05, 22.116], [7.758, 3.675, 15.135], [5.989, 3.169, 11.609], [5.881, 3.44, 14.739], [5.522, 10.428, 14.896], [7.754, 6.296, 16.596], [8.808, 4.523, 16.378], [7.635, 2.771, 19.988], [6.038, 2.152, 13.327], [9.961, 4.92, 18.234], [6.066, 5.286, 14.142], [5.852, 2.631, 16.398], [6.457, 7.702, 14.905], [4.764, 6.037, 16.921], [9.872, 3.016, 16.709], [8.329, 7.178, 14.803], [3.799, 9.298, 13.142], [10.132, 10.398, 14.476], [3.575, 7.476, 16.382], [1.732, 8.491, 11.51], [6.817, 0.366, 13.712], [0.541, 10.188, 16.189], [3.23, 4.34, 16.637], [2.435, 9.954, 19.426], [9.607, 5.685, 15.111], [10.186, 9.736, 20.194], [3.99, 6.986, 14.58]]}, "structure_after_r2SCAN": {"cell_angstrom": [10.5, 10.5, 29.0], "elements": "O O O O O Si Si O O O O O O O Si O O Si O O O Si Si Si Si O O Si O O O Si O Si O O O O O O O Si O O O Si O Si O O Si Si O O Si O Si O O Si Si O O O Si O Si O O Si O Si O O O O Hf Hf O Hf Hf O O O O O O O O Hf O O Hf Hf O Hf O Hf Hf O O O Hf O Hf Hf O Hf O Hf O O O O Hf O Hf Hf O Hf O Hf O Hf O O O O O O O O O O O O O O O Hf Hf Hf O O O Ga Ta O O Ta O O O O O O O O Ta O Ta Ta O Ga O Ta O O O O", "tags": "00010000110000011110000101110100111110010010011010111110110100111001111021121221221111122221212221111121122211212212122211121112221211222121211211111111111111111111111111", "positions_angstrom": [[8.595, 2.858, 5.054], [7.49, 2.323, 7.364], [4.572, 2.184, 7.648], [4.543, 4.168, 12.012], [8.938, 7.068, 8.305], [7.246, 3.088, 5.955], [4.482, 1.883, 6.059], [7.182, 4.684, 6.238], [7.72, 3.569, 11.766], [3.499, 0.959, 9.538], [0.291, 10.341, 7.718], [3.583, 8.041, 5.602], [9.866, 8.601, 6.012], [5.073, 6.066, 6.166], [10.054, 2.414, 5.656], [10.155, 4.54, 11.305], [2.031, 5.563, 11.849], [4.978, 1.44, 8.984], [0.407, 1.523, 13.413], [5.875, 2.416, 5.375], [7.478, 7.368, 6.204], [3.532, 6.531, 6.206], [8.811, 2.454, 8.286], [5.018, 7.173, 13.612], [6.568, 6.095, 6.741], [8.748, 3.711, 9.256], [3.694, 9.055, 10.398], [1.882, 1.674, 12.732], [2.935, 6.519, 7.727], [3.246, 4.57, 9.802], [10.207, 0.818, 5.318], [3.209, 9.513, 6.19], [2.956, 1.427, 13.964], [0.066, 8.678, 11.418], [7.814, 7.656, 12.678], [2.22, 3.019, 11.925], [8.993, 1.136, 9.209], [2.65, 5.409, 5.392], [6.499, 6.269, 8.362], [5.928, 2.303, 9.89], [4.184, 0.282, 5.814], [2.167, 3.931, 5.933], [1.041, 5.866, 9.439], [8.343, 9.506, 7.831], [10.048, 2.59, 7.266], [7.662, 6.846, 9.342], [2.04, 0.484, 11.653], [9.527, 10.202, 8.728], [7.971, 5.787, 10.485], [0.786, 3.398, 5.23], [3.02, 4.333, 11.404], [2.845, 9.58, 11.674], [10.05, 9.381, 10.049], [5.44, 10.367, 8.704], [0.632, 5.802, 11.023], [2.064, 4.099, 7.568], [3.897, 9.923, 9.071], [6.738, 1.325, 17.674], [1.741, 9.798, 5.594], [8.653, 4.35, 10.734], [8.673, 8.107, 7.036], [3.147, 9.31, 7.792], [10.232, 7.095, 11.395], [5.322, 7.546, 12.066], [6.692, 8.398, 11.709], [3.262, 2.797, 5.529], [2.335, 5.307, 8.638], [7.129, 8.156, 10.163], [6.6, 9.952, 12.116], [3.714, 10.536, 14.365], [9.979, 9.511, 12.694], [0.245, 10.005, 6.128], [3.124, 3.116, 23.346], [4.218, 3.13, 19.768], [8.827, 8.966, 15.011], [0.682, 3.115, 23.406], [8.148, 1.4, 19.254], [1.831, 4.865, 22.98], [8.332, 8.364, 21.392], [0.133, 10.011, 17.77], [9.743, 6.614, 21.882], [8.372, 10.12, 23.342], [4.19, 6.561, 19.473], [1.306, 5.018, 17.918], [1.612, 6.324, 15.761], [4.252, 10.006, 19.742], [8.126, 0.939, 14.18], [8.372, 3.119, 23.344], [5.93, 3.117, 23.399], [1.83, 1.365, 22.979], [5.611, 1.367, 21.581], [1.653, 2.901, 19.163], [7.077, 4.866, 22.973], [2.769, 4.83, 19.341], [0.682, 10.113, 23.405], [9.745, 3.116, 21.876], [8.334, 1.373, 21.388], [0.03, 3.283, 17.704], [2.882, 1.393, 19.347], [6.678, 8.57, 17.726], [3.718, 4.274, 17.665], [1.471, 3.176, 16.242], [1.831, 8.364, 22.982], [4.144, 1.276, 17.824], [0.208, 6.703, 18.207], [4.493, 6.617, 21.872], [5.607, 4.867, 21.582], [7.078, 8.366, 22.974], [6.94, 6.611, 19.323], [5.414, 2.962, 17.892], [3.084, 1.367, 21.394], [2.844, 9.632, 15.416], [5.931, 6.617, 23.397], [3.124, 10.119, 23.351], [8.067, 8.428, 19.294], [3.082, 8.371, 21.395], [2.916, 8.344, 19.214], [7.08, 1.367, 22.971], [0.359, 1.366, 21.59], [9.746, 10.114, 21.875], [9.455, 6.663, 19.798], [7.969, 4.822, 19.313], [9.79, 1.354, 18.002], [4.493, 3.116, 21.873], [1.66, 6.749, 19.638], [6.646, 4.652, 17.546], [9.469, 8.338, 17.788], [0.357, 4.867, 21.594], [0.684, 6.614, 23.412], [3.127, 6.617, 23.348], [6.942, 10.195, 19.585], [5.932, 10.118, 23.4], [4.151, 8.518, 17.532], [1.57, 8.207, 17.517], [8.329, 4.873, 21.389], [3.08, 4.871, 21.392], [8.372, 6.616, 23.353], [9.44, 3.273, 19.653], [0.359, 8.361, 21.593], [5.54, 10.211, 18.087], [4.493, 10.118, 21.876], [5.747, 6.776, 17.634], [3.254, 4.344, 14.383], [5.609, 8.368, 21.583], [7.04, 3.889, 14.69], [6.025, 3.097, 11.44], [5.158, 3.774, 14.155], [5.212, 10.736, 14.928], [7.186, 6.561, 16.21], [8.122, 4.73, 15.89], [6.908, 3.078, 19.48], [5.666, 2.199, 13.065], [9.282, 5.175, 17.73], [5.502, 5.665, 13.937], [4.973, 3.08, 15.87], [6.003, 8.093, 14.552], [4.096, 6.315, 16.43], [9.206, 3.238, 16.201], [7.884, 7.513, 14.545], [3.821, 9.702, 12.96], [9.779, 10.666, 14.184], [2.931, 7.764, 15.906], [1.651, 8.518, 11.729], [6.444, 0.534, 13.571], [0.186, 10.505, 15.86], [2.589, 4.642, 16.07], [1.753, 10.243, 19.004], [9.022, 5.911, 14.716], [9.468, 10.043, 19.707], [3.492, 7.394, 14.13]]}, "run_times": ["melt and quench of 2 cells with the learned potential PET-MAD, 64 runs (170 atoms): 2,412 to 5,219 s each on 4 vCPUs (AMD EPYC, Intel Xeon).", "r²SCAN relaxation, 128 runs (170 atoms): 120 to 754 s each on 16 vCPUs (AMD EPYC, Intel Xeon).", "HSE06 single point, 4 runs (170 atoms): 473 to 785 s each on 16 vCPUs (AMD EPYC, Intel Xeon)."]}